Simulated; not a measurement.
{"formula": "ZnSiO3", "space_group": "C2/c", "property": "lattice thermal conductivity", "of": {"temperature_K": 300}, "method": {"name": "the phonons' Boltzmann equation with three-phonon, four-phonon and isotope scattering, and wave-like tunnelling between branches, on forces from r²SCAN", "program": "The DFT code, phono3py 4.13 and FourPhonon 1.3, with our own scripts for the force constants", "known_error": "In our test of r²SCAN near 300 K on 44 crystals that are bonded in three dimensions, it lay typically 13% above single crystals' measured values and 50% above polycrystals', and one in ten was off by a factor of 2."}, "notes": ["The conductivity is a mean over directions, for the perfect lattice as it is at 0 K, whether or not that survives to this temperature.", "The force constants were fitted to the forces in 70 randomly displaced supercells, with Born charges found by perturbation theory with r²SCAN.", "The strongest bonds set the cubic forces' share, which says little of a loosely held atom.", "The carriers' medians are weighted by the heat that each mode carries, and that of the free path needn't be the product of the other two. These medians follow whichever modes still carry the heat, so more scattering can raise them.", "The carriers' speed along a direction is only its part that way, and the figures that name no direction are of the mean.", "Branches are counted from the lowest at each wavevector.", "The phonons' mesh has 350 wavevectors, and a listed mode's share of the heat is that of all its equivalent wavevectors together. The modes nearest Γ also stand for the longer waves that the mesh misses, so their shares, and those of the lowest frequencies, depend on the mesh. The four-phonon rates are sampled at random, so the lifetime and share of a mode that is scattered mostly that way can be far off.", "Tunnelling between branches is in the conductivity, and is left out of the shares of the heat and of the medians. Tunnelling isn't calculated again for any figure in grains, with one isotope or without four-phonon scattering.", "The grains' walls are taken to scatter every phonon.", "Wavevectors q are in the reciprocal axes of the conventional cell.", "The remaining notes are on the crystal's structure and ground state.", "The measured crystal that matches it was made under high pressure, and may be only metastable at normal pressure.", "The gap in r²SCAN is typically 20 to 30% too narrow, by our tests."], "structure": {"cell": {"a": 9.8, "b": 9.204, "c": 5.294, "beta": 111.72}, "sites": [["Zn", "4e", 0, 0.109, 0.25], ["Zn", "4e", 0, 0.766, 0.25], ["Si", "8f", 0.1976, 0.4154, 0.2334], ["O", "8f", 0.1207, 0.2606, 0.1253], ["O", "8f", 0.1231, 0.0865, 0.644], ["O", "8f", 0.1448, 0.4735, 0.4737]], "relaxed_in": "r²SCAN", "starting_structure": "a measured one from the Crystallography Open Database"}, "values": {"conductivity_W_per_m_K": 3.2, "conductivity_by_axis_W_per_m_K": {"a": 2.2, "b": 1.8, "c": 4.9}, "principal_conductivities_W_per_m_K": [1.8, 2.2, 5.5], "isotopically_pure_conductivity_W_per_m_K": 3.2, "conductivity_in_100_nm_grains_W_per_m_K": 2.8, "lattice_thermal_diffusivity_mm2_per_s": 1.3, "isochoric_heat_capacity_MJ_per_m3_K": 2.52, "heat_carriers": {"median_free_path_nm": 5.6, "median_speed_km_per_s": 3.0, "median_lifetime_ps": 2.1, "percent_of_heat_capacity_that_carries_half_the_heat": 2.3}, "heat_carriers_along_the_best_direction": {"median_speed_km_per_s": 2.6, "median_lifetime_ps": 1.7, "percent_of_heat_capacity_that_carries_half_the_heat": 2.2}, "heat_carriers_along_the_worst_direction": {"median_speed_km_per_s": 1.9, "median_lifetime_ps": 3.9, "percent_of_heat_capacity_that_carries_half_the_heat": 0.39}, "frequency_below_which_heat_is_carried_cm-1": {"50%": 93, "90%": 436}, "percent_of_heat_by_frequency_cm-1": {"0 to 100": 51, "100 to 200": 22, "200 to 300": 10, "300 to 400": 5, "400 to 500": 2, "500 to 600": 2, "600 to 700": 2, "over 700": 5}, "percent_of_heat_by_branch": {"1": 18, "2": 14, "3": 17, "4": 2, "5": 1, "6": 2, "7 to 60": 45}, "modes_that_carry_the_most_heat": [{"branch": 3, "at": "q = (1/5, 0, 0)", "equivalent_wavevectors": 2, "frequency_cm-1": 48, "speed_km_per_s": 6.7, "lifetime_ps": 12, "percent_of_heat": 3.5}, {"branch": 1, "at": "q = (1/5, 1/5, 0)", "equivalent_wavevectors": 4, "frequency_cm-1": 31, "speed_km_per_s": 3.0, "lifetime_ps": 30, "percent_of_heat": 3.1}, {"branch": 3, "at": "q = (1/5, 0, −1/7)", "equivalent_wavevectors": 2, "frequency_cm-1": 55, "speed_km_per_s": 6.1, "lifetime_ps": 7.3, "percent_of_heat": 2.3}, {"branch": 3, "at": "q = (1/5, 1/5, 0)", "equivalent_wavevectors": 4, "frequency_cm-1": 65, "speed_km_per_s": 6.3, "lifetime_ps": 4.8, "percent_of_heat": 2.2}, {"branch": 3, "at": "q = (0, 0, 1/7)", "equivalent_wavevectors": 2, "frequency_cm-1": 77, "speed_km_per_s": 6.4, "lifetime_ps": 6.3, "percent_of_heat": 2.2}, {"branch": 2, "at": "q = (1/5, 0, 0)", "equivalent_wavevectors": 2, "frequency_cm-1": 27, "speed_km_per_s": 3.8, "lifetime_ps": 19, "percent_of_heat": 1.8}, {"branch": 3, "at": "q = (0, 1/5, 0)", "equivalent_wavevectors": 2, "frequency_cm-1": 39, "speed_km_per_s": 5.2, "lifetime_ps": 9.6, "percent_of_heat": 1.8}, {"branch": 1, "at": "q = (1/5, 0, 0)", "equivalent_wavevectors": 2, "frequency_cm-1": 23, "speed_km_per_s": 3.5, "lifetime_ps": 20, "percent_of_heat": 1.6}], "heat_capacity_weighted_anharmonic_linewidth_percent_of_frequency": 3.0, "cubic_forces_at_classical_thermal_displacements_percent_of_harmonic": 13, "four_phonon_percent_of_heat_carrying_phonons_scattering": 18, "tunnelling_percent_of_conductivity": 18}, "ground_state": {"method": "r²SCAN", "program": "dft", "energy_above_hull_meV_per_atom": 28, "magnetic_order": "none"}, "notes_on_the_results": {"notes": ["The direction of the lowest principal value lies along b.", "The conductivity would be 32% higher without four-phonon scattering, and unchanged in the relaxation-time approximation.", "Our own correction for the longest sound waves, which phono3py's mesh samples poorly, gives 9% of the conductivity.", "A separate calculation of its harmonic spectrum, by frozen waves, found no imaginary mode at its own wavevectors."]}, "run_times": {"this_property": ["Drawing of randomly displaced supercells: 2 s on 4 vCPUs (AMD EPYC).", "r²SCAN single point, 68 runs: from 6 s (60 atoms, 2×2×2 k-mesh) to 27 s (100 atoms, 2×2×2 k-mesh) on 16 vCPUs (AMD EPYC), summing to 13 min.", "r²SCAN single point, 6 runs: from 15 s (60 atoms, 6 k-points) to 17 s (100 atoms, 2 k-points) on 4 vCPUs, summing to 96 s.", "r²SCAN DFPT permittivity and Born charges with their ground state (20 atoms, 45 k-points, 45-point k-mesh for the density and further k-points of its own for the field's response): 31 s on 4 vCPUs (Intel Xeon 6975P-C).", "phono3py and FourPhonon, phonon Boltzmann transport with three-phonon scattering and randomly sampled four-phonon processes, after a fit of force constants to given forces (20 atoms, 350 three-phonon q-points): 4.9 min on 16 vCPUs (AMD EPYC).", "Together these used 4.8 vCPU-hours."]}}